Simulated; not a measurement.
{"formula": "Fe3O3(PO4)", "space_group": "R3m", "property": "core-level binding energy in X-ray photoemission", "of": {"line": "O 1s"}, "method": {"name": "HSE06 without the valence electrons' spin–orbit coupling, with a core electron taken out of one atom in a supercell of 88 atoms, and the valence electrons relaxed (ΔSCF)", "program": "dft", "known_error": "In our tests without moments, this calculation in HSE06 missed 25 measured lines of B to Ti by 0.45 eV on average, mostly on the low side."}, "notes": ["The spins were started in the crystal's antiferromagnetic order, but without its U.", "Counted from the valence band's top, an energy tells as much of that top as of the atom's charge, and a spectrum that is counted from the Fermi level would lie higher.", "The sites of O are numbered as the structure lists them, and a value without a site is the mean over its atoms.", "The energies are the calculation's own, with no measured line to set their scale. In the supercell, the DFT code's search for a lower state of the electrons was off. Satellites, vibrations and surfaces are left out.", "The remaining notes are on the crystal's structure and ground state.", "In our tests on oxides, the gap in r²SCAN with a U missed measured ones by 0.5 eV on average, and was about as often too wide as too narrow.", "r²SCAN+U can choose the wrong magnetic order, or give one to a crystal that really has none."], "structure": {"cell": {"a": 8.03, "c": 6.871}, "sites": [["Fe", "9b", 0.1298, 0.8702, 0], ["P", "3a", 0, 0, 0.5922], ["O", "3a", 0, 0, 0.8223], ["O", "9b", 0.2066, 0.7934, 0.7745], ["O", "9b", 0.2283, 0.7717, 0.1966]], "relaxed_in": "r²SCAN+U (U = 2.5 eV on Fe)", "starting_structure": "a measured one from the Crystallography Open Database"}, "values": {"binding_energy_from_the_valence_band_top_eV": 527.17, "binding_energy_from_the_valence_band_top_by_site_eV": {"O1": 527.94, "O2": 526.61, "O3": 527.48}, "counted_from": "the valence band's top"}, "ground_state": {"method": "r²SCAN+U", "program": "dft", "energy_above_hull_meV_per_atom": 6, "magnetic_order": "antiferromagnetic"}, "notes_on_the_results": {"notes": ["The same calculation in plain r²SCAN gives a mean of 528.94 eV. Part of that difference is the core's own, and alike in all of the element's crystals.", "The hole leaves the supercell charged. The DFT code adds 0.38 eV for its periodic images, with the electrons' permittivity of 5.2 to 5.6 that it gives in PBEsol+U."]}, "run_times": {"this_property": ["HSE06 single point (22 atoms, 16 k-points, spin-polarised): 25 s on 16 vCPUs (AMD EPYC).", "PBEsol+U DFPT permittivity and Born charges with their ground state (22 atoms, 80 k-points, further k-points of its own for the field's response, spin-polarised): 36 s on 16 vCPUs (AMD EPYC).", "pydefect, image-charge correction: 2 s on 4 vCPUs (AMD EPYC).", "HSE06 ΔSCF core-level binding energy from a ground state and a core-hole run, 3 runs (88 atoms, 4 k-points, spin-polarised): 17 to 30 min each on 32 vCPUs (AMD EPYC), summing to 70 min.", "r²SCAN+U single point (22 atoms, 16 k-points, spin-polarised): 12 s on 4 vCPUs (AMD EPYC).", "r²SCAN single point (22 atoms, 16 k-points, spin-polarised): 11 s on 4 vCPUs (AMD EPYC).", "r²SCAN ΔSCF core-level binding energy from a ground state and a core-hole run, 3 runs (88 atoms, 4 k-points, spin-polarised): 2.4 to 3.3 min each on 16 vCPUs (AMD EPYC), summing to 8.2 min.", "Together these used 40 vCPU-hours."]}}